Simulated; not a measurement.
{"formula": "Co2P2O7", "space_group": "C2/c", "property": "magnetic ground state among collinear orders", "method": {"name": "r²SCAN+U (U = 2.3 eV on Co)", "program": "dft", "known_error": "On oxides and halides with a U in our tests, it told rightly whether a magnet has a net moment or is an antiferromagnet in 158 of 184, missed measured ordered moments by 0.3 μB on average, and gave an order to 10 of 11 that really have none. Its competing phases and elements may have used any of our builds. Put on one zero, their energies agreed within 0.13 meV per atom in nine of ten, but about one magnetic run in fifty ended in another state."}, "notes": ["The moments are spins alone, and a site's is that within a sphere whose radius is about 0.4 of its atom's shortest bond.", "A label such as O2 counts that element's sites, in the structure's order.", "In our tests on oxides, the gap in r²SCAN with a U missed measured ones by 0.5 eV on average, and was about as often too wide as too narrow."], "caution": "Some of these results are doubtful; see the notes after them.", "structure": {"cell": {"a": 6.839, "b": 8.352, "c": 9.095, "beta": 106.94}, "sites": [["Co", "8f", 0.0266, 0.1826, 0.481], ["P", "8f", 0.1986, 0.4903, 0.7042], ["O", "4e", 0, 0.5618, 0.25], ["O", "8f", 0.1315, 0.0075, 0.6435], ["O", "8f", 0.1642, 0.3585, 0.1108], ["O", "8f", 0.239, 0.3445, 0.6157]], "relaxed_in": "r²SCAN+U (U = 2.3 eV on Co)", "starting_structure": "a calculated one from the Alexandria database"}, "values": {"magnetic_order": "antiferromagnetic", "kind_of_order_is_decided_in_this_method": true, "net_moment_μB_per_formula_unit": 0.0, "site_moments_μB": {"Co": [2.58, -2.58], "O2": [0.04, -0.04], "O4": [0.05, -0.05]}, "list_of_orders": [{"order": "the ground state's order (spins opposed in none of the Co–Co pairs at 3.10 Å, none at 3.18 Å and all at 4.11 Å)", "energy_meV_per_magnetic_atom": -2.9}, {"order": "spins opposed in none of the Co–Co pairs at 3.10 Å, all at 3.18 Å and none at 4.11 Å", "energy_meV_per_magnetic_atom": -2.1}, {"order": "spins opposed in all of the Co–Co pairs at 3.10 Å, none at 3.18 Å and none at 4.11 Å", "energy_meV_per_magnetic_atom": -1.3}, {"order": "spins opposed in all of the Co–Co pairs at 3.10 Å, all at 3.18 Å and all at 4.11 Å", "energy_meV_per_magnetic_atom": -0.9}, {"order": "parallel spins", "energy_meV_per_magnetic_atom": 0}]}, "ground_state": {"method": "r²SCAN+U", "program": "dft", "energy_above_hull_meV_per_atom": 9}, "notes_on_the_results": {"notes": ["By their coarse meshes of k-points, the list's energies can be several meV off.", "The crystal lies 9 meV per atom above another structure of this formula, a measured one (COD 2006658) in space group P2_1/c.", "Spins are parallel out to 4.06 Å, and opposed in all of the Co–Co pairs at 4.11 Å and in all at 4.96 Å. The spins form alternating (001) layers, 4.4 Å apart.", "This is the lowest state found from 11 collinear starts. The list's distances and energies, per Co, are from rougher runs with fewer k-points, on the structure relaxed from parallel spins. With the full k-points, and relaxed only where that promised a gain, this state lies 2.9 meV per Co below parallel spins. Relaxing this order promised next to no gain, so its structure is the one to which the parallel start relaxed. The list leaves out further states, from −0.5 up.", "The electrons with a U may settle in several states, and this is the lowest that a search found in this cell."]}}